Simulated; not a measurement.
{"formula": "TeCl4", "space_group": "C2/c", "property": "relaxed structure and ground state", "method": {"name": "rVV10", "program": "VASP 6.6.1", "in_general": "The crystal is relaxed with density functional theory in VASP, a plane-wave PAW code, using rVV10, a nonlocal van der Waals functional, with spin. DFT starts from a learned potential's guess (PET-MAD or PET-OMat) where that lies near the starting structure, and from the starting structure too where the guess goes far. A few collinear magnetic orders are tried wherever a moment survives, and the relaxation keeps the starting symmetry unless such an order lowers it. All this is at 0 K, for perfectly ordered crystals, without zero-point energy, spin–orbit coupling or a Hubbard U. VASP gives the energies, forces and stresses, and our own optimiser moves the atoms and the cell, with the stress corrected for the finite cutoff."}, "structure": {"cell": {"a": 16.747, "b": 10.44, "c": 14.948, "beta": 116.79}, "sites": [["Te", "8f", 0.0015, 0.2294, 0.3952], ["Te", "8f", 0.1458, 0.4742, 0.8219], ["Cl", "8f", 0.0008, 0.4898, 0.8807], ["Cl", "8f", -0.0003, 0.0016, 0.3762], ["Cl", "8f", 0.1153, 0.242, 0.0553], ["Cl", "8f", 0.1218, 0.2382, 0.5605], ["Cl", "8f", 0.1343, 0.2455, 0.3173], ["Cl", "8f", 0.1335, 0.245, 0.8125], ["Cl", "8f", 0.2501, 0.4901, 0.7538], ["Cl", "8f", 0.2514, 0.4825, 0.9954]], "relaxed_in": "rVV10", "starting_structure": "a measured one from the Crystallography Open Database", "before_relaxation": {"space_group": "C2/c", "cell": {"a": 17.076, "b": 10.404, "c": 15.252, "beta": 116.82}, "sites": [["Te", "8f", 0.0026, 0.233, 0.3911], ["Te", "8f", 0.1421, 0.4726, 0.819], ["Cl", "8f", 0.0004, 0.4872, 0.8784], ["Cl", "8f", 0.0009, 0.0115, 0.3774], ["Cl", "8f", 0.1064, 0.2408, 0.0585], ["Cl", "8f", 0.1166, 0.2384, 0.5472], ["Cl", "8f", 0.1334, 0.2482, 0.3156], ["Cl", "8f", 0.1339, 0.2503, 0.8107], ["Cl", "8f", 0.2426, 0.4855, 0.7566], ["Cl", "8f", 0.2451, 0.4745, 0.9826]]}}, "values": {"volume_Å3_per_atom": 29.16, "density_g_per_cm3": 3.07, "formation_energy_eV_per_atom": -0.784, "band_gap_eV": 2.8, "least_direct_gap_eV": 2.84, "magnetic_order": "none"}, "measured": ["Measured at an unlisted temperature: a = 17.076 Å, b = 10.404 Å, c = 15.252 Å and β = 116.82° (Buss and Krebs, Inorganic Chemistry 10, 2795, 1971; COD 4344202). The relaxed volume is 3.5% smaller. In the measured cell, the relaxed fractional coordinates put every atom within 0.20 Å of its measured place. One Te atom's 3 nearest Cl in the measured crystal lie at a mean of 2.31 Å, and in the relaxed one the same atoms lie at a mean of 2.39 Å. Either the calculation or the measurement may be at fault, since published coordinates are often much less sure than the cell."], "notes_on_the_results": {"notes": ["Relaxed TeCl₄: space group C2/c, 40 atoms in the primitive cell, 29.16 Å³ per atom, 3.07 g/cm³", "Neighbours: Te1 and Te2 have 6 Cl (3 at 2.38 to 2.40 and 3 at 2.92 to 2.96 Å) [TeCl₃ trigonal pyramid]. Cl1 and Cl5 have 3 Te at 2.92 to 2.96 Å. Cl2, Cl3, Cl4, Cl6, Cl7 and Cl8 have 1 Te at 2.38 to 2.40 Å.", "The strongest bonds, judged by their lengths, form separate Te₄Cl₁₆ groups, and the shortest contact between those is Cl–Cl at 3.55 Å.", "Formation energy: −0.784 eV per atom, from trigonal Te (space group P3_121) and Cl₂ molecules.", "Magnetism: no moments survive from a start with parallel spins.", "Band gap (rVV10): 2.80 eV, indirect, from a point near k = (0.81, 0.04, −0.64) to a point near k = (0, 0.4, 0). The least direct gap is 2.84 eV, at a point near k = (0.01, 0.49, 0). Here k is in the reciprocal axes of the conventional cell."]}, "run_times": {"this_calculation": ["The learned potential PET-MAD, first guess at the structure, which DFT may not use (40 atoms): 17 s on 4 vCPUs (AMD EPYC).", "VASP, rVV10 single point (40 atoms, 9 k-points, spin-polarised, light settings): 11 min on 32 vCPUs (AMD EPYC).", "The learned potential PET-OMat, finite-difference Hessian to precondition DFT's relaxation, 2 runs (40 atoms): 17 to 20 s each on 4 vCPUs (AMD EPYC).", "VASP, rVV10 relaxation, 2 runs (40 atoms): 10 min (18 k-points, 3 steps) and 18 min (9 k-points, 9 steps) on 32 vCPUs (Intel Xeon).", "VASP, rVV10 single point with band energies (40 atoms, 15 k-points, bands at 122 k-points): 19 min on 32 vCPUs (Intel Xeon).", "Together these used 31 vCPU-hours."]}}